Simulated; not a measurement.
{"formula": "B3S3Br3", "space_group": "P2_1/c", "property": "orbital make-up of the electronic states", "method": {"name": "r²SCAN+rVV10, with Löwdin's projections of the states", "program": "our DFT code", "known_error": "In our tests on 61 crystals, our DFT code and VASP agreed within 0.05 eV on a centre and 1 point on a share nine times in ten, but another choice of orbitals often changes a share by 10 to 60% of itself, and typically moves a centre by 0.1 eV, or by 0.3 for an early metal's d and 0.7 for a metal's p."}, "notes": ["Our DFT code projects the states on free atoms' orbitals, made orthogonal by Löwdin's method, and our own script averages over energy, so counts and shares are approximate.", "A shell's centre is the mean energy of the middle 80% of its filled states, over all its element's atoms, and its marks are the means around their 10% and 90% points. Its count includes its share of the bonds, so a formally empty shell has one too.", "Energies are from the valence-band top, and states are counted down to −17 eV. A shell may have gaps between its marks, so its centre is a mean and needn't be a level. Weight in a distant band can pull a mark far out, and the centre too.", "The shares of the highest filled and the lowest empty state are means over any states that are degenerate with them. Those within 0.3 eV can differ, since a flatter band nearby can outweigh that state.", "The rest of the states lies in shells that aren't named, such as most elements' outer s, or in no orbital, as between the atoms.", "These states are calculated without spin–orbit coupling, which would split Br 4p.", "The remaining notes are on the crystal's structure and ground state.", "In a crystal of molecules, the gap in r²SCAN+rVV10 was typically 35 to 45% narrower than by G₀W₀ in our tests."], "values": {"filled_shells": {"B 2p": {"electrons_per_atom": 2.2, "centre_eV": null, "lower_mark_eV": null, "upper_mark_eV": -1.6}, "S 3p": {"electrons_per_atom": 4.2, "centre_eV": -2.5, "lower_mark_eV": null, "upper_mark_eV": -0.4}, "Br 4p": {"electrons_per_atom": 5.1, "centre_eV": -1.66, "lower_mark_eV": -4.6, "upper_mark_eV": -0.3}}, "shares_within_0.3_eV_of_the_valence_band_top_percent": {"Br 4p": 66, "S 3p": 32, "B 2p": 1, "the rest": 1}, "shares_within_0.3_eV_of_the_conduction_band_bottom_percent": {"B 2p": 66, "S 3p": 15, "Br 4p": 10, "the rest": 9}, "shares_of_the_highest_filled_state_percent": {"Br 4p": 88, "S 3p": 10, "B 2p": 2, "the rest": 1}, "shares_of_the_lowest_empty_state_percent": {"B 2p": 63, "S 3p": 16, "Br 4p": 10, "the rest": 11}}, "structure": {"cell": {"a": 13.724, "b": 4.012, "c": 17.821, "beta": 115.58}, "sites": [["B", "4e", 0.1215, 0.2098, 0.1664], ["B", "4e", 0.2612, 0.0294, 0.5941], ["B", "4e", 0.3345, 0.0218, 0.7746], ["S", "4e", 0.132, 0.2157, 0.5707], ["S", "4e", 0.2155, 0.2171, 0.7731], ["S", "4e", 0.3704, 0.588, 0.1919], ["Br", "4e", 0.012, 0.508, 0.3477], ["Br", "4e", 0.2869, 0.5596, -0.0017], ["Br", "4e", 0.4429, 0.5834, 0.3841]], "relaxed_in": "r²SCAN+rVV10", "starting_structure": "a measured one from the Crystallography Open Database"}, "ground_state": {"method": "r²SCAN+rVV10", "program": "our DFT code", "energy_above_hull_meV_per_atom": 0, "magnetic_order": "none"}, "notes_on_the_results": {"notes": ["Part of B 2p lies far down, among the s bands, which pull its lower mark down to −13.5 eV, and can pull its centre too, which comes out at −5.72 eV, so neither is given as a value.", "Part of S 3p lies far down, among the s bands, which pull its lower mark down to −6.4 eV, so that isn't given as a value.", "The remaining notes are on the crystal's structure and ground state.", "Its volume ends 6% smaller than in the measured structure from which it began. The calculation leaves out thermal and zero-point expansion."]}, "run_times": {"this_property": ["Our DFT code, r²SCAN+rVV10 single point with density of states (36 atoms, 54 k-points, 280-point k-mesh for the density of states): 96 s on 16 vCPUs (AMD EPYC)."]}}